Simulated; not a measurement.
{"formula": "Nb3Sb2Te5", "space_group": "I-43m", "property": "orbital make-up of the electronic states", "method": {"name": "r²SCAN, with Löwdin's projections of the states", "program": "our DFT code", "known_error": "In our tests on 61 crystals, our DFT code and VASP agreed within 0.05 eV on a centre and 1 point on a share nine times in ten, but another choice of orbitals often changes a share by 10 to 60% of itself, and typically moves a centre by 0.1 eV, or by 0.3 for an early metal's d and 0.7 for a metal's p."}, "notes": ["Our DFT code projects the states on free atoms' orbitals, made orthogonal by Löwdin's method, and our own script averages over energy, so counts and shares are approximate.", "A shell's centre is the mean energy of the middle 80% of its filled states, over all its element's atoms, and its marks are the means around their 10% and 90% points. Its count includes its share of the bonds, so a formally empty shell has one too.", "Energies are from the valence-band top, and states are counted down to −17 eV. A shell may have gaps between its marks, so its centre is a mean and needn't be a level. Weight in a distant band can pull a mark far out, and the centre too.", "The shares of the highest filled and the lowest empty state are means over any states that are degenerate with them. Those within 0.3 eV can differ, since a flatter band nearby can outweigh that state.", "The rest of the states lies in shells that aren't named, such as most elements' outer s, or in no orbital, as between the atoms. Most metals' empty p shells aren't projected on, so their neighbours' counts and shares take in part of that weight.", "These states are calculated without spin–orbit coupling, which would split Sb 5p and Te 5p."], "caution": "The crystal's structure or ground state is in some doubt; see the notes after the results.", "structure": {"cell": {"a": 9.892}, "sites": [["Nb", "12e", 0.3429, 0, 0], ["Sb", "8c", 0.1659, 0.1659, 0.1659], ["Te", "8c", 0.3368, 0.3368, 0.3368], ["Te", "12d", 0.25, 0.5, 0]], "relaxed_in": "r²SCAN", "starting_structure": "a calculated one from the Materials Project"}, "values": {"filled_shells": {"Nb 4d": {"electrons_per_atom": 4.4, "centre_eV": -1.94, "lower_mark_eV": -6.5, "upper_mark_eV": -0.4}, "Sb 5s": {"electrons_per_atom": 1.7, "centre_eV": -8.83, "lower_mark_eV": -10.9, "upper_mark_eV": -4.4}, "Sb 5p": {"electrons_per_atom": 3.2, "centre_eV": -2.64, "lower_mark_eV": -6.7, "upper_mark_eV": -0.4}, "Te 5s": {"electrons_per_atom": 1.7, "centre_eV": -11.45, "lower_mark_eV": -12.6, "upper_mark_eV": -7.8}, "Te 5p": {"electrons_per_atom": 4.2, "centre_eV": -3.11, "lower_mark_eV": -5.7, "upper_mark_eV": -0.9}}, "shares_within_0.3_eV_of_the_valence_band_top_percent": {"Nb 4d": 49, "Te 5p": 26, "Sb 5p": 20, "Te 5s": 1, "the rest": 3}, "shares_within_0.3_eV_of_the_conduction_band_bottom_percent": {"Nb 4d": 47, "Te 5p": 22, "Sb 5p": 18, "Te 5s": 5, "Sb 5s": 3, "the rest": 6}, "shares_of_the_highest_filled_state_percent": {"Nb 4d": 42, "Te 5p": 29, "Sb 5p": 22, "Te 5s": 1, "Sb 5s": 1, "the rest": 4}, "shares_of_the_lowest_empty_state_percent": {"Nb 4d": 55, "Sb 5p": 12, "Te 5p": 11, "Sb 5s": 5, "Te 5s": 4, "the rest": 13}}, "ground_state": {"method": "r²SCAN", "program": "our DFT code", "energy_above_hull_meV_per_atom": 6, "magnetic_order": "none"}, "notes_on_the_results": {"notes": ["The remaining notes are on the crystal's structure and ground state.", "Without spin–orbit coupling, a narrow gap in r²SCAN of a compound of Sb, Te, Hg or Tl can be too wide as well as too narrow."]}, "run_times": {"this_property": ["Our DFT code, r²SCAN single point with density of states (20 atoms, 4×4×4 k-mesh, 8×8×8 k-mesh for the density of states): 43 s on 16 vCPUs (AMD EPYC)."]}}